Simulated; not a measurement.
{"formula": "TiTaNbRh", "space_group": "F-43m", "property": "relaxed structure and formation energy", "method": {"name": "r²SCAN", "program": "dft", "known_error": "On alloys and other crystals with few anions or none in our tests, it missed measured formation enthalpies by 0.05 eV per atom and volumes by 1.5% on average. Its competing phases and elements may have used any of our builds. Put on one zero, their energies agreed within 0.13 meV per atom in nine of ten, but about one magnetic run in fifty ended in another state."}, "notes": ["A learned potential took the relaxation's first steps, and DFT finished it. No distortion of lower symmetry was looked for, except any that an order of spins or orbitals brings, so the crystal may be unstable against one.", "The values with spin–orbit coupling rest on a further run, with no atom moved. All the others leave it out.", "The hull is built from a list of measured and predicted phases of these elements, in the same method. Most of those were relaxed by a learned potential and then loosely by DFT, which in a few left the potential's cell as it was.", "In our tests the cohesive energies of 22 transition metals missed by 0.4 eV per atom on average, and a compound carries its elements' errors in proportion.", "The states at the Fermi level are averaged over about 0.1 eV.", "The formation energy is relative to ω-Ti (lower in r²SCAN than its usual form), bcc Ta, bcc Nb and fcc Rh.", "Our list of phases has no other structure of this formula, so none was compared."], "values": {"formation_energy_eV_per_atom": -0.355, "energy_above_hull_meV_per_atom": 83, "cohesive_energy_eV_per_atom": 6.48, "band_gap_eV": 0.0, "states_at_fermi_level_per_eV_per_atom": 0.95, "unenhanced_sommerfeld_coefficient_mJ_per_K2_per_mol_of_atoms": 2.24, "density_g_per_cm3": 10.94, "volume_Å3_per_atom": 16.12, "magnetic_order": "none", "formation_energy_with_spin_orbit_eV_per_atom": -0.358, "band_gap_with_spin_orbit_eV": 0.0, "states_at_fermi_level_with_spin_orbit_per_eV_per_atom": 0.98, "dimensions_of_bonding": 3, "is_polar": false, "nearest_neighbours_Å": {"Ta–Nb": 2.76, "Ti–Nb": 2.76, "Ti–Rh": 2.76}, "neighbours": {"Ti": "4 Nb at 2.76 Å, 4 Rh at 2.76 Å and 6 Ta at 3.18 Å", "Ta": "4 Nb at 2.76 Å, 4 Rh at 2.76 Å and 6 Ti at 3.18 Å", "Nb": "4 Ti at 2.76 Å, 4 Ta at 2.76 Å and 6 Rh at 3.18 Å", "Rh": "4 Ti at 2.76 Å, 4 Ta at 2.76 Å and 6 Nb at 3.18 Å"}, "lowest_mixture_of_other_formulas": [{"formula": "Ta4Nb4Rh", "space_group": "I4/mmm", "share_of_atoms": 0.495, "formation_energy_eV_per_atom": -0.186, "structure_is_from": "Alexandria"}, {"formula": "Ti6NbRh5", "space_group": "Immm", "share_of_atoms": 0.36, "formation_energy_eV_per_atom": -0.727, "structure_is_from": "Alexandria"}, {"formula": "Ti2Rh", "space_group": "I4/mmm", "share_of_atoms": 0.105, "formation_energy_eV_per_atom": -0.667, "structure_is_from": "the Materials Project"}, {"formula": "Ta3Rh", "space_group": "Pm-3n", "share_of_atoms": 0.04, "formation_energy_eV_per_atom": -0.364, "structure_is_by_analogy": true}], "energy_above_that_mixture_meV_per_atom": 83}, "structure": {"cell": {"a": 6.365}, "sites": [["Ti", "4a", 0, 0, 0], ["Ta", "4b", 0.5, 0.5, 0.5], ["Nb", "4c", 0.25, 0.25, 0.25], ["Rh", "4d", 0.75, 0.75, 0.75]], "relaxed_in": "r²SCAN", "before_relaxation": {"source": "a calculated one from the Alexandria database", "space_group": "F-43m", "cell": {"a": 6.403}, "sites": [["Ti", "4a", 0, 0, 0], ["Ta", "4b", 0.5, 0.5, 0.5], ["Nb", "4c", 0.25, 0.25, 0.25], ["Rh", "4d", 0.75, 0.75, 0.75]]}}, "notes_on_the_results": {"notes": ["No lower state came from starting with parallel or opposed spins."]}, "run_times": {"relaxation_and_ground_state": ["The learned potential PET-MAD, first guess at the structure, which DFT may not use (4 atoms): 9 s on 4 vCPUs (AMD EPYC).", "r²SCAN single point, 14 runs: from 5 s (4 atoms, 5×5×5 k-mesh, spin-polarised) to 25 s (8 atoms, 256 k-points, spin-polarised, light settings) on 4 vCPUs (Intel Xeon), summing to 2.3 min.", "r²SCAN relaxation, 2 runs (4 atoms, 4 steps): 6 s (8×8×8 k-mesh) and 16 s (15×15×15 k-mesh) on 4 vCPUs (Intel Xeon).", "r²SCAN single point with band energies (4 atoms, 9×9×9 k-mesh, bands at 132 k-points): 11 s on 4 vCPUs (Intel Xeon).", "r²SCAN single point with density of states (4 atoms, 13×13×13 k-mesh): 14 s on 4 vCPUs (Intel Xeon).", "r²SCAN+SOC single point with density of states (4 atoms, 13×13×13 k-mesh): 10 s on 16 vCPUs (Intel Xeon).", "Together these used 16 vCPU-minutes."]}}